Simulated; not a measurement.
{"formula": "Ta3Cr3N", "space_group": "Fd-3m", "property": "relaxed structure and formation energy", "method": {"name": "r²SCAN", "program": "dft", "known_error": "On magnetic metals in our tests, it missed measured formation enthalpies by 0.08 eV per atom and volumes by 2% on average. Its competing phases and elements may have used one too. Put on one zero, their energies agreed within 0.13 meV per atom in nine of ten, but about one magnetic run in fifty ended in another state."}, "notes": ["A learned potential took the relaxation's first steps, and DFT finished it. No distortion of lower symmetry was looked for, except any that an order of spins or orbitals brings, so the crystal may be unstable against one.", "The values with spin–orbit coupling rest on a further run, with no atom moved and the spins started along c. All the others leave it out.", "The hull is built from a list of measured and predicted phases of these elements, in the same method. Most of those were relaxed by a learned potential and then loosely by DFT, which in a few left the potential's cell as it was.", "In our tests the cohesive energies of 22 transition metals missed by 0.4 eV per atom on average, and a compound carries its elements' errors in proportion.", "The states at the Fermi level are averaged over about 0.1 eV.", "A label such as Cr1 counts that element's sites, in the structure's order.", "The formation energy is relative to bcc Ta, antiferromagnetic bcc Cr and N₂ molecules.", "Our list of phases has no other structure of this formula, so none was compared.", "r²SCAN can give a metal moments that are too large, or that the real one lacks, and can choose the wrong order.", "r²SCAN puts the magnetic metals Cr, Fe and Co too low in energy beside many of their compounds, so this crystal's energy above the hull may be too high."], "structure": {"origin_choice": 2, "cell": {"a": 11.407}, "sites": [["Ta", "48f", 0.4321, 0.125, 0.125], ["Cr", "16c", 0, 0, 0], ["Cr", "32e", 0.2042, 0.2042, 0.2042], ["N", "16d", 0.5, 0.5, 0.5]], "relaxed_in": "r²SCAN", "before_relaxation": {"source": "a calculated one from the Materials Project", "space_group": "Fd-3m", "origin_choice": 2, "cell": {"a": 11.463}, "sites": [["Ta", "48f", 0.4316, 0.125, 0.125], ["Cr", "16c", 0, 0, 0], ["Cr", "32e", 0.2038, 0.2038, 0.2038], ["N", "16d", 0.5, 0.5, 0.5]]}}, "values": {"formation_energy_eV_per_atom": -0.405, "energy_above_hull_meV_per_atom": 40, "cohesive_energy_eV_per_atom": 5.99, "band_gap_eV": 0.0, "states_at_fermi_level_per_eV_per_atom": 0.6, "unenhanced_sommerfeld_coefficient_mJ_per_K2_per_mol_of_atoms": 1.42, "density_g_per_cm3": 12.76, "volume_Å3_per_atom": 13.25, "magnetic_order": "ferrimagnetic", "kind_of_order_is_decided_in_this_method": true, "net_moment_μB_per_formula_unit": 0.75, "formation_energy_with_spin_orbit_eV_per_atom": -0.408, "band_gap_with_spin_orbit_eV": 0.0, "states_at_fermi_level_with_spin_orbit_per_eV_per_atom": 0.61, "dimensions_of_bonding": 3, "is_polar": false, "nearest_neighbours_Å": {"Ta–N": 2.16, "Cr–Cr": 2.44}, "neighbours": {"Ta": "2 N at 2.16 Å (138° apart), 6 Cr (2 at 2.77 and 4 at 2.90 Å) and 8 Ta (4 at 3.00 and 4 at 3.11 Å)", "Cr1": "6 Cr at 2.44 Å and 6 Ta at 2.90 Å [icosahedron]", "Cr2": "6 Cr (3 at 2.44 and 3 at 2.56 Å) and 6 Ta (3 at 2.77 and 3 at 2.90 Å) [icosahedron]", "N": "6 Ta at 2.16 Å [NTa₆ octahedron]"}, "lowest_mixture_of_other_formulas": [{"formula": "Cr", "share_of_atoms": 0.429}, {"formula": "Ta2N", "space_group": "P-31m", "share_of_atoms": 0.357, "formation_energy_eV_per_atom": -1.035, "structure_is_from": "the Materials Project"}, {"formula": "Ta8N", "space_group": "I4/mmm", "share_of_atoms": 0.214, "formation_energy_eV_per_atom": -0.352, "structure_is_from": "our own calculations"}], "energy_above_that_mixture_meV_per_atom": 40}, "notes_on_the_results": {"notes": ["The relaxed crystal is itself among the listed phases, one from the Materials Project, and the Materials Project or the COD lists a sample in its space group."]}, "run_times": {"relaxation_and_ground_state": ["The learned potential PET-OMat, first guess at the structure, which DFT may not use (28 atoms): 17 s on 4 vCPUs (AMD EPYC).", "r²SCAN single point (28 atoms, 3×3×3 k-mesh, spin-polarised): 78 s on 4 vCPUs (AMD EPYC).", "r²SCAN single point, 25 runs (spin-polarised, light settings): from 24 s to 10 min (both of those: 28 atoms, 5×5×5 k-mesh) on 16 vCPUs (AMD EPYC), summing to 96 min.", "r²SCAN single point, 3 runs (28 atoms, 5×5×5 k-mesh, spin-polarised, light settings): 5.7 to 9.4 min each on 32 vCPUs, summing to 21 min.", "r²SCAN relaxation, 4 runs (28 atoms, 5×5×5 k-mesh): from 9 s (6 steps) to 2.4 min (spin-polarised, 5 steps) on 16 vCPUs (AMD EPYC), summing to 3.7 min.", "r²SCAN single point (28 atoms, 5×5×5 k-mesh, light settings): 19 s on 4 vCPUs (AMD EPYC).", "r²SCAN single point, 8 runs (28 atoms, spin-polarised): from 10 s (5×5×5 k-mesh, light settings) to 20 s (6×6×6 k-mesh) on 16 vCPUs (AMD EPYC), summing to 2.0 min.", "r²SCAN single point, with its SCF unconverged (28 atoms, 5×5×5 k-mesh, spin-polarised, light settings): 13 min on 16 vCPUs (AMD EPYC).", "r²SCAN relaxation (28 atoms, 5×5×5 k-mesh, spin-polarised, 7 steps): 43 min on 16 vCPUs (AMD EPYC).", "r²SCAN relaxation (28 atoms, 5×5×5 k-mesh, spin-polarised, 6 steps): 21 min on 32 vCPUs (AMD EPYC).", "r²SCAN relaxation, with its SCF unconverged (28 atoms, 5×5×5 k-mesh, spin-polarised): 11 min on 16 vCPUs (AMD EPYC).", "r²SCAN single point with band energies (28 atoms, 6×6×6 k-mesh, bands at 29 k-points, spin-polarised): 42 s on 16 vCPUs (AMD EPYC).", "r²SCAN single point with density of states (28 atoms, 4×4×4 k-mesh, 8×8×8 k-mesh for the density of states, spin-polarised): 20 s on 16 vCPUs (AMD EPYC).", "r²SCAN+SOC single point with density of states (28 atoms, 4×4×4 k-mesh, 8×8×8 k-mesh for the density of states): 14 min on 16 vCPUs (AMD EPYC).", "Together these used 72 vCPU-hours."]}}